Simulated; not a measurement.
{"formula": "Nb2WS6", "space_group": "C2/m", "property": "electric field gradients and quadrupole couplings", "method": {"name": "r²SCAN+rVV10", "program": "dft", "known_error": "In our tests on 74 crystals, 83 quadrupole couplings of various elements lay typically 10% from the measured ones, and within 25% four times in five, though small ones can be far off."}, "notes": ["The gradients are for atoms at rest. Vzz is the tensor's principal value of largest size. A coupling is the size of eQVzz/h, for the isotope's tabulated quadrupole moment Q (Stone, IAEA, INDC(NDS)-0833, 2021). A site's number counts its element's sites in the structure's order.", "Spin–orbit coupling is left out, which can move the gradients at and beside W. In our tests it moved some heavy elements' by next to nothing, and Bi's in Bi₂Se₃ by over half.", "We haven't compared a gradient at W with measurement, so the known error doesn't cover it."], "caution": "Some of these results are doubtful; see the notes after them.", "values": {"sites": {"W": {"Vzz_1e21_V_per_m2": -21.0, "asymmetry": 0.43}, "Nb": {"Vzz_1e21_V_per_m2": -6.14, "asymmetry": 0.21, "Vzz_axis": "at 47° to its shortest bond (to S)", "isotope": "93Nb", "quadrupole_coupling_size_MHz": 47.5, "highest_NQR_line_MHz": 7.89}, "S1": {"Vzz_1e21_V_per_m2": 6.41, "asymmetry": 0.12, "isotope": "33S", "quadrupole_coupling_size_MHz": 10.8, "highest_NQR_line_MHz": 5.39}, "S2": {"Vzz_1e21_V_per_m2": 1.69, "asymmetry": 0.62, "isotope": "33S", "quadrupole_coupling_size_MHz": 2.84, "highest_NQR_line_MHz": 1.51}, "S3": {"Vzz_1e21_V_per_m2": -6.65, "asymmetry": 0.21, "isotope": "33S", "quadrupole_coupling_size_MHz": 11.2, "highest_NQR_line_MHz": 5.62}}}, "structure": {"cell": {"a": 15.616, "b": 3.354, "c": 7.097, "beta": 109.64}, "sites": [["W", "2a", 0, 0, 0], ["Nb", "4i", 0.35, 0, 0.7007], ["S", "4i", 0.1667, 0, 0.0685], ["S", "4i", 0.172, 0, 0.5699], ["S", "4i", 0.5088, 0, 0.7547]], "relaxed_in": "r²SCAN+rVV10", "starting_structure": "a guess, made by putting other elements into a known structure and scaling its cell"}, "ground_state": {"method": "r²SCAN+rVV10", "program": "dft", "energy_above_hull_meV_per_atom": 113, "magnetic_order": "none"}, "notes_on_the_results": {"notes": ["By Löwdin's projections, Nb's d orbitals hold 3.95 electrons, and dxy + dx²−y² − (dxz + dyz)/2 − dz² is −0.09, with z along the axis of Vzz. These counts move charge from anions to cations, so they compare only between sites with like neighbours, and to about 0.03 electron. A positive imbalance makes Vzz more positive, but uneven p orbitals, which aren't counted, often outweigh it.", "At W, S1, S2 and S3, a coarser mesh of k-points may change the gradient by up to a quarter, or by 0.04 × 10²¹ V/m² where it is small."]}, "run_times": {"this_property": ["r²SCAN+rVV10 single point with electric field gradients, 2 runs (9 atoms): 16 s (1,323 k-points) and 29 s (2,450 k-points) on 16 vCPUs (AMD EPYC).", "r²SCAN+rVV10 single point (9 atoms, 525 k-points): 12 s on 16 vCPUs (AMD EPYC).", "Together these used 15 vCPU-minutes."]}}